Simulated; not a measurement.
{"formula": "Ca2Pd12As7", "space_group": "P-3", "property": "Bader charges", "method": {"name": "r²SCAN, with Bader's analysis of the density", "program": "our DFT code", "known_error": "In our tests on over 100 crystals, our DFT code's and VASP's mean charges of an element differed by 0.01 e in the median, and by about 0.3 e at most, in perchlorates, where our DFT code's match a calculation with all the electrons."}, "notes": ["Sites are numbered by element in the order of the structure's list, and are given only where an element's atoms differ by 0.05 e or more.", "A Bader charge is not an oxidation state: in a salt it's usually smaller, and in an alloy it also counts how the atoms share the space.", "Our own script averages the atoms' charges, and gives any maximum of the density on a bond between two like atoms of a non-metal or metalloid to those atoms.", "Electrons between the atoms, as in an electride, count as an atom's unless the density has a maximum there."], "structure": {"cell": {"a": 10.055, "c": 4.08}, "sites": [["Ca", "2d", "1/3", "2/3", 0.2536], ["Pd", "6g", 0.0581, 0.4371, 0.7505], ["Pd", "6g", 0.1089, 0.2527, 0.2714], ["As", "1a", 0, 0, 0], ["As", "6g", 0.1182, 0.707, 0.7548]], "relaxed_in": "r²SCAN", "starting_structure": "a calculated one from the Alexandria database"}, "values": {"mean_charges_e": {"Ca": 1.44, "Pd": -0.16, "As": -0.14}, "charges_of_unlike_sites_e": {"Pd1": -0.26, "Pd2": -0.07, "As1": 0.2, "As2": -0.19}, "mean_basin_volumes_Å3": {"Ca": 13.6, "Pd": 17.3, "As": 17.5}}, "ground_state": {"method": "r²SCAN", "program": "our DFT code", "energy_above_hull_meV_per_atom": 0, "magnetic_order": "none"}, "run_times": {"this_property": ["Our DFT code, r²SCAN single point with Bader charges (21 atoms, 300 k-points): 38 s on 16 vCPUs (Intel Xeon)."]}}